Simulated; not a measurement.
{"formula": "AlSiAsS", "space_group": "P3m1", "property": "phonon spectrum", "method": {"name": "harmonic phonons by finite displacements in r²SCAN+rVV10", "program": "Our DFT code for the forces and phonopy 4.13 for the interpolation, with our own scripts for the force constants and sums", "known_error": "In our tests of r²SCAN on insulators without moments, the highest optical frequency at Γ, without any longitudinal shift, was typically 1.3% from the measured one (91 crystals) and the entropy at 298 K 1.2% (62), with nine in ten within about 6 and 4%, but one soft polar mode was 30% too low."}, "notes": ["The force constants are from frozen waves at 8 distinct wavevectors, on a superlattice that is at least 14 Å across.", "The LO–TO splitting is from Born charges and ε∞ found by perturbation theory in our DFT code with r²SCAN.", "The optical frequencies at Γ are without the shift of the longitudinal modes.", "The sums over the modes are given whether or not the crystal survives to each temperature, and leave out anharmonicity and thermal expansion.", "An instability between the calculated wavevectors could be missed, as could a weak one to a uniform strain.", "The Debye temperature is that of a Debye spectrum with the same mean frequency, and can lie far from the usual one, which rests on the sound waves.", "The dispersion's lines are in the reciprocal axes of the conventional cell, and run from Γ up to the wave that doubles the primitive cell. A point with * is interpolated, which is least sure for the lowest branches, and can make a real mode imaginary. At ζ = 0 the longitudinal modes have their shift for that direction.", "The remaining notes are on the crystal's structure and ground state.", "The gap in r²SCAN+rVV10 is typically 20 to 30% too narrow, by our tests."], "values": {"has_imaginary_modes": false, "highest_frequency_cm-1": 515, "optical_frequencies_at_gamma_cm-1": [85, 85, 183, 374, 375, 375, 384, 384, 509], "highest_longitudinal_frequency_at_gamma_cm-1": 515, "frequencies_at_zone_boundary_cm-1": {"A": [21, 21, 43, 83, 83, 177, 375, 375, 383, 384, 384, 515], "L": [75, 94, 133, 153, 182, 245, 357, 358, 364, 397, 417, 497], "M": [82, 97, 129, 153, 179, 244, 356, 357, 365, 397, 413, 499]}, "dispersion_cm-1": {"(ζ, 0, 0)": {"ζ = 0": [0, 0, 0, 85, 85, 183, 374, 375, 382, 384, 414, 509], "ζ = 1/8*": [29, 47, 81, 100, 127, 180, 352, 372, 378, 387, 423, 504], "ζ = 1/4": [65, 83, 122, 128, 172, 197, 326, 364, 369, 391, 432, 497], "ζ = 3/8*": [85, 96, 124, 148, 181, 231, 339, 357, 366, 394, 425, 497], "ζ = 1/2": [82, 97, 129, 153, 179, 244, 356, 357, 365, 397, 413, 499]}, "(ζ, ζ, 0)": {"ζ = 0": [0, 0, 0, 85, 85, 183, 374, 375, 382, 384, 414, 509], "ζ = 1/6*": [68, 109, 120, 152, 172, 202, 324, 366, 371, 385, 427, 494], "ζ = 1/4": [93, 109, 139, 172, 203, 225, 335, 364, 370, 375, 408, 490], "ζ = 1/3*": [104, 116, 133, 183, 222, 228, 337, 358, 368, 375, 393, 488], "ζ = 1/2": [82, 97, 129, 153, 179, 244, 356, 357, 365, 397, 413, 499]}, "(0, 0, ζ)": {"ζ = 0": [0, 0, 0, 85, 85, 183, 375, 375, 383, 384, 384, 515], "ζ = 1/8*": [8, 8, 16, 85, 85, 182, 375, 375, 383, 384, 384, 515], "ζ = 1/4*": [15, 15, 30, 84, 84, 180, 375, 375, 383, 384, 384, 515], "ζ = 3/8*": [20, 20, 39, 83, 83, 178, 375, 375, 383, 384, 384, 515], "ζ = 1/2": [21, 21, 43, 83, 83, 177, 375, 375, 383, 384, 384, 515]}}, "density_of_states": {"bin_width_cm-1": 40, "percent_of_modes": [1, 5, 15, 11, 11, 7, 1, 0, 10, 24, 8, 0, 8]}, "mean_frequency_cm-1": 267, "mean_frequency_by_element_cm-1": {"Al": 306, "Si": 339, "As": 169, "S": 254}, "debye_temperature_of_the_mean_frequency_K": 512, "widest_gap_cm-1": 79, "branch_groups": [{"branches": 6, "range_cm-1": [0, 245], "kinetic_energy_percent": {"As": 42, "S": 28, "Al": 20, "Si": 10}}, {"branches": 5, "range_cm-1": [324, 433], "kinetic_energy_percent": {"Si": 37, "Al": 28, "S": 26}}, {"branches": 1, "range_cm-1": [487, 515], "kinetic_energy_percent": {"Si": 53, "Al": 39}}], "zero_point_energy_meV_per_atom": 49.7, "vibrational_free_energy_meV_per_atom": {"50 K": 49, "100 K": 47, "200 K": 34, "298 K": 13, "600 K": -93, "1000 K": -291}, "vibrational_entropy_J_per_K_mol_atoms": {"50 K": 2.2, "100 K": 7.2, "200 K": 17.1, "298 K": 25.0, "600 K": 41.0, "1000 K": 53.4}, "isochoric_heat_capacity_J_per_K_mol_atoms": {"50 K": 4.5, "100 K": 10.4, "200 K": 18.0, "298 K": 21.2, "600 K": 23.9, "1000 K": 24.6}, "isochoric_specific_heat_at_298_K_J_per_g_K": 0.524, "mean_on_site_force_constant_N_per_m": {"Al": 178, "Si": 218, "As": 176, "S": 147}, "rms_displacement_along_one_axis_at_298_K_Å": {"Al": 0.105, "Si": 0.102, "As": 0.103, "S": 0.105}, "rms_displacement_along_one_axis_at_0_K_Å": {"Al": 0.054, "Si": 0.051, "As": 0.044, "S": 0.053}, "rms_displacement_by_axis_at_298_K_Å": {"Al": {"c": 0.121, "perpendicular to c": 0.095}, "Si": {"c": 0.118, "perpendicular to c": 0.093}, "As": {"c": 0.123, "perpendicular to c": 0.091}, "S": {"c": 0.127, "perpendicular to c": 0.092}}}, "structure": {"cell": {"a": 3.641, "c": 7.882}, "sites": [["Al", "1a", 0, 0, 0], ["Si", "1a", 0, 0, 0.3082], ["As", "1b", "1/3", "2/3", 0.4474], ["S", "1c", "2/3", "1/3", 0.8759]], "relaxed_in": "r²SCAN+rVV10", "starting_structure": "a calculated one from the Alexandria database"}, "ground_state": {"method": "r²SCAN+rVV10", "program": "our DFT code", "energy_above_hull_meV_per_atom": 102, "magnetic_order": "none"}, "repeats": [{"of": "harmonic phonons", "report": ["VASP repeated the harmonic phonons with r²SCAN+rVV10, on our DFT code's structure, at all its wavevectors. The Born charges and ε∞ are our DFT code's.", "Stability of the harmonic phonons in r²SCAN+rVV10: no mode is imaginary at the wavevectors that were calculated, and the interpolation finds none between them, though it can miss a weak instability to a uniform strain.", "At Γ the optical modes are at 85 (×2), 183, 374 (×2), 375, 384 (×2) and 508 cm⁻¹. That is without the field of a longitudinal wave, with which the highest is 514 cm⁻¹. No mode elsewhere is higher.", "On the zone's boundary, where a wave doubles the cell, the lowest mode at each point is 21 cm⁻¹ at A, 75 cm⁻¹ at L and 82 cm⁻¹ at M. The softest has 47% of its kinetic energy on As, 19% on S, 18% on Si and 16% on Al, and moves the atoms mostly perpendicular to c.", "Branches, with each element's share of their kinetic energy: 6 from 0 to 245 cm⁻¹ (42% As, 28% S, 20% Al, 10% Si); 5 from 324 to 432 cm⁻¹ (37% Si, 28% Al, 26% S); 1 from 486 to 514 cm⁻¹ (53% Si, 39% Al). The widest gap between them spans 79 cm⁻¹. The lowest gap runs from 245 to 324 cm⁻¹, and the frequency of its upper edge is 1.32 times that of its lower edge.", "The mean frequency is 267 cm⁻¹. By element it is 306 for Al, 339 for Si, 169 for As and 254 for S. At 298 K the root-mean-square displacement along one axis, averaged over all directions, is 0.104 Å for Al, 0.102 Å for Si, 0.102 Å for As and 0.104 Å for S.", "The zero-point energy is 49.7 meV per atom, and the vibrational free energy, with it, is 13 meV per atom at 298 K, −93 at 600 K and −291 at 1000 K. At 298 K the entropy is 25.0 and the heat capacity at constant volume 21.2 J/(K·mol of atoms), which is 85% of 3R. These leave out anharmonicity and thermal expansion.", "For this check both codes moved the atoms by about 0.025 Å, and not the first run's 0.003, so our test by energy that the electrons kept their state is looser. VASP's energy at rest isn't tested, since the codes' energies can't be compared.", "VASP repeated the forces on our DFT code's structure."], "run_times": {"this_calculation": ["Our DFT code, r²SCAN+rVV10 single point, 8 runs (4 atoms, 576 k-points): 23 to 35 s each on 4 vCPUs (AMD EPYC), summing to 3.9 min.", "Our DFT code, r²SCAN+rVV10 single point, 48 runs: from 10 s (8 atoms, 288 k-points) to 26 s (16 atoms, 144 k-points) on 16 vCPUs (AMD EPYC), summing to 14 min.", "phonopy, phonon spectrum and thermal properties from given force constants (4 atoms): 2 s on 4 vCPUs (Intel Xeon)."]}}], "notes_on_the_results": {"notes": ["The zone's boundary is listed only where a wave doubles the cell. The softest mode there has 47% of its kinetic energy on As, 19% on S, 18% on Si and 16% on Al, and moves the atoms mostly perpendicular to c."]}, "run_times": {"this_property": ["Our DFT code, r²SCAN+rVV10 single point, 9 runs (4 atoms, 576 k-points): 12 to 31 s each on 4 vCPUs (AMD EPYC), summing to 3.7 min.", "Our DFT code, r²SCAN+rVV10 single point, 48 runs: from 9 s (8 atoms, 288 k-points) to 28 s (16 atoms, 144 k-points) on 16 vCPUs (AMD EPYC), summing to 13 min.", "Our DFT code, r²SCAN DFPT permittivity and Born charges with their ground state (4 atoms, 243 k-points, further k-points of its own for the field's response): 28 s on 4 vCPUs (AMD EPYC).", "phonopy, phonon spectrum and thermal properties from given force constants (4 atoms): 1 s on 4 vCPUs (Intel Xeon).", "phonopy, phonon density of states from given force constants (4 atoms): 1 s on 4 vCPUs (Intel Xeon).", "phonopy, phonon dispersion from given force constants (4 atoms): 1 s on 4 vCPUs (Intel Xeon).", "Together these used 3.8 vCPU-hours."]}}